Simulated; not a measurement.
{"formula": "Ta3Te2S4", "space_group": "P3m1", "property": "relaxed structure and formation energy", "method": {"name": "r²SCAN+rVV10", "program": "dft", "known_error": "On layered crystals in our tests, it missed measured formation enthalpies by 0.08 eV per atom and volumes by 1.9% on average. Its competing phases and elements may have used any of our builds. Put on one zero, their energies agreed within 0.13 meV per atom in nine of ten, but about one magnetic run in fifty ended in another state."}, "notes": ["The values with spin–orbit coupling rest on a further run, with no atom moved and the spins started along c. All the others leave it out.", "The hull is built from a list of measured and predicted phases of these elements, in the same method. Most of those were relaxed by a learned potential and then loosely by DFT, which in a few left the potential's cell as it was.", "In our tests the cohesive energies of 22 transition metals missed by 0.4 eV per atom on average, and a compound carries its elements' errors in proportion.", "The states at the Fermi level are averaged over about 0.1 eV.", "A label such as Ta1 counts that element's sites, in the structure's order.", "The formation energy is relative to bcc Ta, trigonal Te and orthorhombic S₈.", "Our list of phases has no other structure of this formula, so none was compared.", "The magnetic orders were compared without spin–orbit coupling, which is strong on Ta, and can change which is lowest.", "r²SCAN+rVV10 can give a metal moments that are too large, or that the real one lacks, and can choose the wrong order."], "caution": "Some of these results are doubtful; see the notes after them.", "structure": {"cell": {"a": 3.388, "c": 20.205}, "sites": [["Ta", "1a", 0, 0, 0], ["Ta", "1a", 0, 0, 0.3624], ["Ta", "1b", "1/3", "2/3", 0.6647], ["Te", "1b", "1/3", "2/3", 0.0979], ["Te", "1b", "1/3", "2/3", 0.9019], ["S", "1a", 0, 0, 0.589], ["S", "1a", 0, 0, 0.7411], ["S", "1b", "1/3", "2/3", 0.2861], ["S", "1b", "1/3", "2/3", 0.4382]], "relaxed_in": "r²SCAN+rVV10", "before_relaxation": {"source": "a calculated one from the Alexandria database", "space_group": "P3m1", "cell": {"a": 3.403, "c": 21.761}, "sites": [["Ta", "1a", 0, 0, 0], ["Ta", "1a", 0, 0, 0.356], ["Ta", "1b", "1/3", "2/3", 0.6728], ["Te", "1b", "1/3", "2/3", 0.0919], ["Te", "1b", "1/3", "2/3", 0.9079], ["S", "1a", 0, 0, 0.602], ["S", "1a", 0, 0, 0.744], ["S", "1b", "1/3", "2/3", 0.2848], ["S", "1b", "1/3", "2/3", 0.4268]]}}, "values": {"formation_energy_eV_per_atom": -0.877, "energy_above_hull_meV_per_atom": 118, "cohesive_energy_eV_per_atom": 5.58, "band_gap_eV": 0.0, "states_at_fermi_level_per_eV_per_atom": 0.62, "unenhanced_sommerfeld_coefficient_mJ_per_K2_per_mol_of_atoms": 1.45, "density_g_per_cm3": 7.66, "volume_Å3_per_atom": 22.32, "magnetic_order": "ferrimagnetic", "kind_of_order_is_decided_in_this_method": false, "net_moment_μB_per_formula_unit": 0.45, "formation_energy_with_spin_orbit_eV_per_atom": -0.876, "band_gap_with_spin_orbit_eV": 0.0, "states_at_fermi_level_with_spin_orbit_per_eV_per_atom": 0.83, "dimensions_of_bonding": 2, "is_polar": true, "nearest_neighbours_Å": {"Ta–S": 2.48, "Ta–Te": 2.78}, "neighbours": {"Ta1": "6 Te at 2.78 Å and 6 Ta at 3.39 Å [TaTe₆ trigonal prism]", "Ta2 and Ta3": "6 S at 2.48 to 2.49 Å and 6 Ta at 3.39 Å [TaS₆ trigonal prism]", "Te1 and Te2": "3 Ta at 2.78 Å", "S1, S2, S3 and S4": "3 Ta at 2.48 to 2.49 Å"}, "lowest_mixture_of_other_formulas": [{"formula": "Ta3S5", "space_group": "P1", "share_of_atoms": 0.711, "formation_energy_eV_per_atom": -1.266, "structure_is_by_analogy": true}, {"formula": "TaTe4", "space_group": "P4/ncc", "share_of_atoms": 0.222, "formation_energy_eV_per_atom": -0.297, "structure_is_from": "the Materials Project"}, {"formula": "TaTe2", "space_group": "C2/m", "share_of_atoms": 0.067, "formation_energy_eV_per_atom": -0.428, "structure_is_from": "the Materials Project"}], "energy_above_that_mixture_meV_per_atom": 118}, "notes_on_the_results": {"notes": ["DFT reaches this structure both by itself and after a learned potential has taken the relaxation's first steps. No distortion of lower symmetry was looked for, except any that an order of spins or orbitals brings, so the crystal may be unstable against one.", "Through its 6 Te, Ta1 shares edges with 6 Ta. Through their 6 S, Ta2 and Ta3 each share edges with 6 Ta.", "The strongest bonds, judged by their lengths, form layers, and the shortest contact between those is S–S at 3.62 Å.", "The magnetic order is undecided, since the lowest states are too close to rank with confidence.", "Spin–orbit coupling's change in the states at the Fermi level is so large that it may come from a sharp peak in the density of states, and is then unreliable."]}, "run_times": {"relaxation_and_ground_state": ["The learned potential PET-MAD, first guess at the structure, which DFT may not use (9 atoms): 12 s on 4 vCPUs (AMD EPYC).", "r²SCAN+rVV10 single point, 3 runs (9 atoms): from 7 s (288 k-points, light settings) to 18 s (98 k-points, spin-polarised) on 4 vCPUs (AMD EPYC), summing to 35 s.", "r²SCAN+rVV10 single point, 22 runs (spin-polarised, light settings): from 7 s (18 atoms, 144 k-points) to 1.9 min (36 atoms, 72 k-points) on 16 vCPUs, summing to 7.3 min.", "r²SCAN+rVV10 relaxation, 8 runs (spin-polarised): from 13 s (9 atoms, 144 k-points, 6 steps) to 35 s (9 atoms, 242 k-points, 6 steps) on 16 vCPUs, summing to 3.3 min.", "r²SCAN+rVV10 single point with band energies (9 atoms, 450 k-points, bands at 168 k-points, spin-polarised): 27 s on 16 vCPUs (AMD EPYC).", "r²SCAN+rVV10 single point with density of states (9 atoms, 144 k-points, 1,152-point k-mesh for the density of states, spin-polarised): 20 s on 16 vCPUs (Intel Xeon).", "r²SCAN+rVV10+SOC single point with density of states (9 atoms, 144 k-points, 1,152-point k-mesh for the density of states): 46 s on 16 vCPUs (AMD EPYC).", "Together these used 3.3 vCPU-hours."]}}